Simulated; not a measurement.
{"formula": "ScPd6Ge", "space_group": "Amm2", "property": "electric field gradients and quadrupole couplings", "method": {"name": "r²SCAN", "program": "our DFT code", "known_error": "In our tests on 74 crystals, 83 quadrupole couplings of various elements lay typically 10% from the measured ones, and within 25% four times in five, though small ones can be far off."}, "notes": ["The gradients are for atoms at rest. Vzz is the tensor's principal value of largest size. A coupling is the size of eQVzz/h, for the isotope's tabulated quadrupole moment Q (Stone, IAEA, INDC(NDS)-0833, 2021). A site's number counts its element's sites in the structure's order."], "caution": "Some of these results are doubtful; see the notes after them.", "values": {"sites": {"Sc": {"Vzz_1e21_V_per_m2": 1.32, "asymmetry": 0.33, "Vzz_axis": "along c", "isotope": "45Sc", "quadrupole_coupling_size_MHz": 7.0, "highest_NQR_line_MHz": 1.48}, "Pd1": {"Vzz_1e21_V_per_m2": -3.83, "asymmetry": 0.66, "isotope": "105Pd", "quadrupole_coupling_size_MHz": 61.1, "highest_NQR_line_MHz": 17.1}, "Pd2": {"Vzz_1e21_V_per_m2": -3.22, "asymmetry": 0.9, "isotope": "105Pd", "quadrupole_coupling_size_MHz": 51.3, "highest_NQR_line_MHz": 13.8}, "Pd3": {"Vzz_1e21_V_per_m2": 7.81, "asymmetry": 0.7, "isotope": "105Pd", "quadrupole_coupling_size_MHz": 125, "highest_NQR_line_MHz": 34.7}, "Pd4": {"Vzz_1e21_V_per_m2": 5.39, "asymmetry": 0.64, "isotope": "105Pd", "quadrupole_coupling_size_MHz": 86.1, "highest_NQR_line_MHz": 24.2}, "Ge": {"Vzz_1e21_V_per_m2": 4.05, "asymmetry": 0.58, "isotope": "73Ge", "quadrupole_coupling_size_MHz": 19.2, "highest_NQR_line_MHz": 3.11}}}, "structure": {"cell": {"a": 3.946, "b": 7.567, "c": 8.199}, "sites": [["Sc", "2a", 0, 0, 0], ["Pd", "2a", 0, 0, 0.4634], ["Pd", "2b", 0.5, 0, 0.2255], ["Pd", "4d", 0, 0.2228, 0.7286], ["Pd", "4e", 0.5, 0.2413, 0.9701], ["Ge", "2b", 0.5, 0, 0.6876]], "relaxed_in": "r²SCAN", "starting_structure": "a calculated one from the Alexandria database"}, "ground_state": {"method": "r²SCAN", "program": "our DFT code", "energy_above_hull_meV_per_atom": 86, "magnetic_order": "none"}, "notes_on_the_results": {"notes": ["The gradient at Pd1, Pd2, Pd3 and Pd4 is what is left of large parts that cancel. In our repeats of gradients over 0.3 × 10²¹ V/m² that passed our other checks, our DFT code's and VASP's sizes differed by over a quarter at 3 of 36 sites of Pd and 12 of 55 of Pt.", "At Pd1, Pd2, Pd3, Pd4 and Ge, a coarser mesh of k-points may change the gradient by up to a quarter, or by 0.04 × 10²¹ V/m² where it is small.", "Where the asymmetry is near 1, Vzz's sign and axis say little."]}, "run_times": {"this_property": ["Our DFT code, r²SCAN single point with electric field gradients, 2 runs (8 atoms): 30 s (1,584 k-points) and 51 s (3,388 k-points) on 16 vCPUs (AMD EPYC)."]}}